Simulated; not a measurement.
{"material": "I4/mmm NbGa₃(101) on P2₁/m MoTe₂(001)", "family": "joints between two conductors", "design": {"substrate": "MoTe2 P2_1/m", "film": "NbGa3", "fit": 1}, "method": "One abrupt interface between two stoichiometric slabs in vacuum, at 0 K, with the film strained to the substrate. Indices are on the axes of each space group's standard setting. Each crystal was relaxed beforehand in r²SCAN+rVV10 in VASP. The learned potential PET-MAD ranked its faces and endings, and with D3 chose the arrangement, and but for magnetic metals and some other magnets set the film's thinning and inner displacements and each slab's far face, which DFT holds as they are. r²SCAN+rVV10 in our DFT code (PAW, 480 eV, dipole correction) relaxed up to 6 Å on each side of the interface, and the same atoms of each slab alone, for up to three pairs of endings. The values are those of the pair with the highest work of separation less the cost of its two cuts, which is the potential's less what the bare slabs gain in DFT.", "check_against_measurements": {"summary": "The works were compared with published values for 30 pairs. The 6 pairs of solid elements, whose values rest on estimated surface energies, were 0.27 J/m² off (root mean square), but the 24 of a metal on a carbide, nitride or boride, mostly measured as liquid drops and then raised by 28% (the median by which the solid metals' calculated surface energies exceed their liquids' measured surface tensions), were 1.3 J/m² too high on average, and their differences hardly beat predicting none (1.15 against 1.26 J/m²). The work functions of 41 faces, nearly all of elements, were 0.31 eV off, and 0.11 eV too low on average. Works between other compounds, and the distance, are unchecked. About a fifth of the library was added after this comparison: most of its magnets, ordered alloys and semimetals, every crystal of over 24 atoms, and those with Pr, Nd or a noble gas.", "properties": {"work of separation": {"bar": "missed, with an error in a change of 1.18 J/m², against a bar of 0.45 and 1.44 for predicting no change", "least_change_taken_as_resolved": "1.45 J/m²"}, "contact potential": {"bar": "missed, with an error in a change of 0.41 eV, against a bar of 0.30 and 0.82 for predicting no change", "least_change_taken_as_resolved": "0.45 eV"}}}, "warnings": ["Nothing tests how far the two crystals would react in time, or whether this interface could be grown. Other faces, endings or oxygen contents can give very different values."], "caution": "Some of these results are doubtful; see the notes after them.", "substrate": {"formula": "MoTe2", "space_group": "P2_1/m", "lattice_lengths_A": [6.331, 3.497, 14.167], "face": "(001)", "cells_in_the_ending": 1, "outer_planes_before_relaxing": "Te, Te at 0.6 Å, Mo₂ at 2.1 Å", "on_the_relaxed_bare_face": "each element's outermost atom lies at a depth of 0.0 Å for Te and 1.9 Å for Mo", "bare_work_function_eV": 4.76}, "film": {"formula": "NbGa3", "space_group": "I4/mmm", "lattice_lengths_A": [3.779, 3.779, 8.69], "face": "(101)", "cells_in_the_ending": 1, "outer_planes_before_relaxing": "Ga, Nb at 0.9 Å, Ga at 1.7 Å, Ga at 2.6 Å", "on_the_relaxed_bare_face": "each element's outermost atom lies at a depth of 0.0 Å for Ga and 0.9 Å for Nb", "note": "The lattice lengths are the unstrained crystal's, and the bare levels the strained film's.", "bare_work_function_eV": 4.56}, "fit": "5 cells of NbGa₃(101) on 4 of MoTe₂(001), with [13-1] along [1-10], in 88.6 Å² and 128 atoms; the film is strained by +1.2% and −2.3% in the plane and +0.8% along its normal", "values": {"work_of_separation_J_per_m2": 1.02, "shortest_distance_across_A": 2.67, "contact_potential_eV": -0.2}, "standard_errors": {"contact_potential_eV": 0.01}, "definitions": {"work_of_separation_J_per_m2": "The energy to part the interface into two relaxed slabs, with the film still strained.", "shortest_distance_across_A": "The shortest distance between an atom of the substrate and one of the film.", "contact_potential_eV": "The film's work function less the substrate's, on the bare faces that join.", "standard_errors": "Rough allowances for tied endings, a field in a slab, charge in r²SCAN's bands or a semimetal's gap on the k-mesh. They aren't statistical, and leave out the method's own error."}, "search": ["the learned potential PET-MAD, with D3's dispersion, relaxed 64 placings of 4 pairs of endings, and has a work of separation of 1.21 J/m² for this one", "MoTe₂ ends, before relaxing and in one cell of its face, in Te, Te at 0.6 Å, Mo₂ at 2.1 Å", "NbGa₃ ends, before relaxing and in one cell of its face, in Ga, Nb at 0.9 Å, Ga at 1.7 Å, Ga at 2.6 Å"], "other_endings": ["in the same DFT with MoTe₂ ending in another arrangement of the same planes, which ranks 0.00 J/m² behind: contact potential −0.22 eV and work of separation 1.02 J/m², with a bare work function of 4.78 eV for MoTe₂ and Ga–Te nearest across (its joined cell's furthest atom, of Te, moved 0.39 Å)", "in the same DFT with NbGa₃ ending in Ga, Ga at 0.9 Å, Nb at 1.7 Å, Ga at 2.6 Å, which ranks 0.36 J/m² behind: contact potential −0.48 eV and work of separation 0.64 J/m², with a bare work function of 4.28 eV for NbGa₃ and Ga–Te nearest across (its joined cell's furthest atom, of Ga, moved 0.66 Å)", "another pair of endings ties with the first, in this ranking or in the potential's alone, so its values could have come first"], "bonding": "shortest distance across 2.67 Å (Ga–Te, the film's atom first); contacts within 1.17 times their covalent radii and 0.7 Å of both atoms' shortest: Ga–Te 5.6 per nm² at 2.67–3.02 Å, Nb–Te 4.5 per nm² at 2.83–3.43 Å", "structure": {"cell_A": [[3.497, 6.331, 0.0], [-10.492, 6.331, 0.0], [0.0, 0.0, 40.32]], "symbols": "Te Te Mo Mo Te Te Te Te Mo Mo Te Te Te Te Mo Mo Te Te Te Te Mo Mo Te Te Te Te Mo Mo Te Te Te Te Mo Mo Te Te Te Te Mo Mo Te Te Te Te Mo Mo Te Te Ga Ga Nb Ga Ga Ga Nb Ga Ga Ga Nb Ga Ga Ga Nb Ga Ga Ga Nb Ga Ga Ga Nb Ga Ga Ga Nb Ga Ga Ga Nb Ga Ga Ga Nb Ga Ga Ga Nb Ga Ga Ga Nb Ga Ga Ga Nb Ga Ga Ga Nb Ga Ga Ga Nb Ga Ga Ga Nb Ga Ga Ga Nb Ga Ga Ga Nb Ga Ga Ga Nb Ga Ga Ga Nb Ga Ga Ga Nb Ga", "substrate_atoms": 48, "positions_from_the_learned_potential_A": [[-4.37, 9.96, 7.22], [-6.12, 6.77, 7.79], [-6.12, 10.63, 9.17], [-4.37, 8.34, 9.37], [-7.88, 5.86, 10.72], [-6.12, 9.0, 11.32], [-9.65, 6.5, 14.11], [-4.46, 9.47, 14.75], [-8.09, 5.66, 16.08], [-6.3, 7.92, 16.34], [-6.18, 10.37, 17.51], [-4.44, 7.45, 18.25], [-4.37, 3.63, 7.22], [-2.62, 6.77, 7.79], [-6.12, 4.3, 9.17], [-0.88, 8.34, 9.37], [-4.38, 5.86, 10.72], [-2.62, 9.0, 11.32], [-6.05, 6.21, 14.35], [-4.3, 3.28, 14.74], [-4.08, 5.68, 16.28], [-2.56, 8.11, 16.32], [-6.12, 4.28, 17.48], [-0.94, 7.61, 18.39], [-7.87, 9.96, 7.22], [-9.62, 6.77, 7.79], [0.88, 4.3, 9.17], [-7.87, 8.34, 9.37], [2.62, 5.86, 10.72], [0.87, 2.67, 11.32], [0.84, 6.41, 14.3], [-7.85, 9.55, 14.71], [2.69, 5.74, 16.09], [-9.51, 8.08, 16.32], [1.0, 4.26, 17.77], [-7.94, 7.12, 18.34], [-0.87, 3.63, 7.22], [0.87, 6.77, 7.79], [-2.62, 4.3, 9.17], [-0.88, 2.01, 9.37], [-0.88, 5.86, 10.72], [-2.62, 2.67, 11.32], [-2.53, 6.4, 14.26], [-0.86, 3.3, 14.89], [-0.9, 5.77, 16.34], [-2.71, 1.78, 16.37], [-2.48, 4.2, 18.0], [-0.86, 1.02, 18.17], [-1.11, 2.58, 33.1], [1.25, 6.7, 32.44], [-6.79, 11.93, 31.47], [-0.8, 1.83, 30.55], [1.68, 5.68, 29.75], [-2.84, 1.93, 28.85], [-0.35, 0.71, 27.98], [-1.36, 3.28, 27.1], [1.12, 7.11, 26.23], [-6.88, 12.23, 25.34], [-0.9, 2.13, 24.53], [1.59, 5.98, 23.63], [-2.95, 2.23, 22.85], [-0.38, 0.93, 21.9], [-8.37, 6.18, 21.05], [1.09, 7.37, 20.43], [-4.61, 6.38, 33.1], [-5.75, 4.17, 32.44], [-3.29, 3.07, 31.47], [-4.3, 5.63, 30.55], [-1.82, 9.48, 29.75], [-6.34, 5.73, 28.85], [-3.85, 4.51, 27.98], [-4.86, 7.08, 27.1], [-5.88, 4.58, 26.23], [-3.41, 3.36, 25.37], [-4.42, 5.93, 24.52], [-5.46, 3.44, 23.62], [-6.4, 5.99, 22.75], [-4.03, 4.67, 21.79], [-1.53, 3.54, 21.1], [-5.99, 4.86, 20.12], [-8.1, 10.18, 33.1], [-9.25, 7.97, 32.44], [-6.79, 6.86, 31.47], [-7.79, 9.43, 30.55], [-8.81, 6.95, 29.75], [0.65, 3.2, 28.85], [-7.35, 8.3, 27.98], [2.14, 4.54, 27.1], [1.12, 2.04, 26.23], [-6.88, 7.17, 25.35], [-7.89, 9.75, 24.5], [-8.85, 7.29, 23.59], [0.55, 3.49, 22.78], [-7.36, 8.61, 21.69], [-4.9, 7.32, 21.04], [0.91, 2.42, 20.28], [-1.11, 7.65, 33.1], [-2.25, 5.43, 32.44], [0.21, 4.33, 31.47], [-0.8, 6.9, 30.55], [-1.82, 4.41, 29.75], [-2.84, 6.99, 28.85], [-0.35, 5.77, 27.98], [-1.36, 8.34, 27.1], [-2.38, 5.84, 26.23], [0.09, 4.63, 25.36], [-0.92, 7.19, 24.53], [-1.95, 4.71, 23.62], [-2.95, 7.28, 22.81], [-0.44, 5.95, 21.85], [2.0, 4.82, 21.04], [-2.51, 6.05, 20.38], [-8.1, 5.12, 33.1], [-5.75, 9.23, 32.44], [-3.29, 8.13, 31.47], [-4.3, 10.7, 30.55], [-5.32, 8.21, 29.75], [-6.34, 10.79, 28.85], [-3.85, 9.57, 27.98], [-8.35, 5.81, 27.1], [-5.88, 9.64, 26.23], [-3.42, 8.43, 25.36], [-4.41, 11.01, 24.5], [-5.4, 8.54, 23.56], [-6.41, 11.09, 22.72], [-3.91, 9.79, 21.66], [-1.42, 8.52, 21.1], [-5.98, 10.16, 20.18]], "relaxed_positions_A": [[-4.37, 9.96, 7.22], [-6.12, 6.77, 7.79], [-6.12, 10.63, 9.17], [-4.37, 8.34, 9.37], [-7.88, 5.86, 10.72], [-6.12, 9.0, 11.32], [-9.65, 6.39, 14.19], [-4.41, 9.45, 14.81], [-8.03, 5.63, 16.16], [-6.21, 7.86, 16.41], [-6.13, 10.3, 17.6], [-4.47, 7.36, 18.39], [-4.37, 3.63, 7.22], [-2.62, 6.77, 7.79], [-6.12, 4.3, 9.17], [-0.88, 8.34, 9.37], [-4.38, 5.86, 10.72], [-2.62, 9.0, 11.32], [-6.05, 6.16, 14.38], [-4.3, 3.18, 14.93], [-4.16, 5.62, 16.36], [-2.68, 7.99, 16.44], [-6.16, 4.17, 17.63], [-0.93, 7.55, 18.41], [-7.87, 9.96, 7.22], [-9.62, 6.77, 7.79], [0.88, 4.3, 9.17], [-7.87, 8.34, 9.37], [2.62, 5.86, 10.72], [0.87, 2.67, 11.32], [0.84, 6.3, 14.42], [-7.87, 9.5, 14.83], [2.73, 5.67, 16.21], [-9.59, 8.0, 16.4], [0.99, 4.18, 17.89], [-7.94, 7.12, 18.38], [-0.87, 3.63, 7.22], [0.87, 6.77, 7.79], [-2.62, 4.3, 9.17], [-0.88, 2.01, 9.37], [-0.88, 5.86, 10.72], [-2.62, 2.67, 11.32], [-2.57, 6.32, 14.34], [-0.88, 3.26, 14.96], [-0.96, 5.7, 16.41], [-2.53, 1.65, 16.5], [-2.5, 4.12, 18.09], [-0.79, 0.89, 18.37], [-1.11, 2.6, 33.25], [1.25, 6.71, 32.59], [-6.79, 11.94, 31.62], [-0.8, 1.85, 30.7], [1.68, 5.69, 29.9], [-2.84, 1.94, 29.0], [-0.35, 0.72, 28.13], [-1.36, 3.29, 27.26], [1.12, 7.12, 26.38], [-6.87, 12.24, 25.48], [-0.9, 2.14, 24.68], [1.59, 5.97, 23.76], [-2.93, 2.19, 22.99], [-0.37, 0.89, 22.04], [-8.37, 6.16, 21.21], [1.08, 7.4, 20.59], [-4.6, 6.4, 33.25], [-5.75, 4.18, 32.59], [-3.29, 3.08, 31.62], [-4.3, 5.64, 30.7], [-1.82, 9.49, 29.9], [-6.34, 5.74, 29.0], [-3.85, 4.52, 28.13], [-4.86, 7.09, 27.26], [-5.88, 4.59, 26.38], [-3.42, 3.37, 25.5], [-4.41, 5.93, 24.66], [-5.45, 3.44, 23.73], [-6.39, 5.94, 22.87], [-3.99, 4.63, 21.89], [-1.49, 3.5, 21.31], [-5.96, 4.85, 20.24], [-8.1, 10.19, 33.25], [-9.25, 7.98, 32.59], [-6.79, 6.88, 31.62], [-7.79, 9.44, 30.7], [-8.81, 6.96, 29.9], [0.66, 3.21, 29.0], [-7.34, 8.32, 28.13], [2.14, 4.56, 27.26], [1.12, 2.06, 26.38], [-6.88, 7.17, 25.48], [-7.88, 9.75, 24.66], [-8.83, 7.29, 23.71], [0.58, 3.46, 22.94], [-7.32, 8.57, 21.73], [-4.87, 7.27, 21.2], [0.9, 2.42, 20.47], [-1.11, 7.66, 33.25], [-2.25, 5.45, 32.59], [0.21, 4.35, 31.62], [-0.8, 6.91, 30.7], [-1.82, 4.43, 29.9], [-2.84, 7.01, 29.0], [-0.35, 5.78, 28.13], [-1.36, 8.35, 27.26], [-2.38, 5.86, 26.38], [0.1, 4.64, 25.5], [-0.92, 7.2, 24.68], [-1.94, 4.71, 23.76], [-2.92, 7.24, 22.93], [-0.42, 5.93, 21.96], [2.02, 4.8, 21.22], [-2.48, 6.03, 20.5], [-8.1, 5.13, 33.25], [-5.75, 9.25, 32.59], [-3.29, 8.14, 31.62], [-4.3, 10.71, 30.7], [-5.32, 8.23, 29.9], [-6.34, 10.81, 29.0], [-3.85, 9.58, 28.13], [-8.35, 5.82, 27.26], [-5.88, 9.65, 26.38], [-3.42, 8.44, 25.49], [-4.4, 11.01, 24.65], [-5.4, 8.54, 23.68], [-6.38, 11.03, 22.85], [-3.91, 9.75, 21.72], [-1.38, 8.49, 21.24], [-5.99, 10.2, 20.26]], "largest_force_eV_per_A": 0.073}, "notes_on_the_results": {"warnings": ["MoTe₂ has few states at its Fermi level, which its faces, strain or doping can therefore move, and it's calculated without spin–orbit coupling."]}, "run_times": ["structure search with the learned potential PET-MAD and D3 (128 atoms): 136 s on 16 vCPUs (AMD EPYC).", "r²SCAN+rVV10 relaxation of a slab in our DFT code, 7 runs (48 to 128 atoms): 70 to 959 s each on 16 vCPUs (AMD EPYC, Intel Xeon).", "r²SCAN+rVV10 single point of a slab in our DFT code, 3 runs (128 atoms): 325 to 414 s each on 60 vCPUs (AMD EPYC, Intel Xeon).", "r²SCAN+rVV10 single point of a slab in our DFT code, 4 runs (48 to 80 atoms): 69 to 241 s each on 16 vCPUs (Intel Xeon)."]}